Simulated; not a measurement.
{"formula": "CaBiO2Cl", "space_group": "P2_1/m", "property": "barrier to an ion's migration", "of": {"ion": "Cl", "charge": -1, "mechanism": "interstitial", "path": "the easiest"}, "method": {"name": "HSE06 in a supercell, on paths from nudged elastic bands in the learned potential PET-MAD", "program": "The DFT code, with UPET 0.3.1 and ASE 3.30 for the paths", "known_error": "In our tests on 21 barriers of charged defects in insulators, nearly all of them vacancies, HSE06 missed the measured one by 0.16 eV on average and was too low in 17, where r²SCAN missed by 0.13 eV."}, "notes": ["The barrier is the least energy, above the lowest form of one isolated interstitial, at which the hops that were found join into an endless path. The energy to make the interstitial, its binding to other defects, and zero-point motion are left out.", "The potential's own figures, the hops' lengths and the size corrections come from structures that the learned potential PET-MAD relaxed and DFT didn't. The potential was trained on r²SCAN, and has no notion of charge.", "Each energy has its own size correction, for the strain between the defect and its periodic copies, which the potential finds in a cell of 240 atoms.", "HSE06 samples the supercell's whole zone with one special k-point.", "The search follows a limited number of forms and hops, and can miss a lower path.", "Fixed settings of the search for hops, unless a run says otherwise: BFGS relaxes the defect's forms to 0.015 eV/Å or for 150 steps, whichever comes first. Each hop is first relaxed halfway along, in up to 5 of the roomiest ways past the atoms in between. Only hops that may bear on a barrier, and a few more, get a band, by one of those ways. Another way gets one only if its middle lies below that band's top, so a lower way can be missed. A band starts with 5 to 9 images between its ends, and has springs of 1 eV/Å² and the improved tangent. FIRE moves it to 0.3 eV/Å or for 25 steps, and then, with its top image climbing and looser limits for the others, to 0.04 eV/Å or for 80 steps. A band that passes a resting place is split there. A top image that hasn't settled is then moved on its own, by BFGS. A hop is given up if its ends relax to other places, if over 0.12 eV/Å is left on its top image, or if an atom jumps over 2.2 Å between images. In a larger cell BFGS relaxes each form and saddle to 0.01 eV/Å or for 110 steps, with a saddle kept from moving along its unstable mode, or along its band if none is found. It counts as lost there if its fastest atom's distance to one of its 4 nearest neighbours changes by over 0.3 Å. Any band still running 120 minutes into the search is stopped, and so is any relaxation at 180 minutes.", "Fixed settings of the denser bands in PET-MAD: up to 12 hops that still have no saddle, and may decide the easiest path or the barrier that was asked for, get such bands from two starts, and keep the lower. Those have 7 to 35 images between their ends, whatever number the run has set, and springs of 5 eV/Å². FIRE moves them whole for up to 250 steps, and only then do their top images climb, by BFGS. They are given up 220 minutes into the search, and in this potential the search's other two limits on time are 180 minutes longer than usual.", "Fixed settings of DFT's correction of a hop: it takes up to 10 quasi-Newton steps, which start from the potential's force constants and move no atom over 0.2 Å. They end once the next is predicted to change the energy by under 0.02 eV, or 0.06 after the last that is allowed, and that change is added. A saddle whose first forces reach 0.15 eV/Å (rms) is also tested by a step off it, if any step is left. HSE06 takes its own such steps after the semilocal functional's, from that one's geometry and force constants wherever it has settled the cell.", "The values leave out spin–orbit coupling.", "The remaining notes are on the crystal's structure and ground state.", "With spin–orbit coupling a gap in r²SCAN is usually too narrow, so it needn't be nearer the real one than the gap without."], "values": {"barrier_eV": 0.02, "path_crosses_the_crystal": "along b", "hops_calculated_in_DFT": [{"between": "form B and form A", "length_Å": 0.88, "saddle_above_the_lowest_form_eV": 0.01}, {"between": "form A and form A", "atoms_move_by_Å": [0.76, 0.76], "saddle_above_the_lowest_form_eV": 0.02}], "energy_above_the_lowest_form_eV": {"form B": 0.0, "form A": 0.01}, "neighbours_of_the_ion_that_moves_farthest": {"at_the_limiting_saddle": "2 Ca at 2.84 to 3.07 Å and 3 Bi at 3.15 to 3.60 Å", "nearest_other_atom_there": "Cl at 3.07 Å", "nearest_Ca_there_had_they_not_moved": "2.88 to 3.16 Å"}, "size_correction_in_the_barrier_eV": 0.02, "by_the_learned_potential_alone": {"barrier_eV": 0.02, "energies_along_the_limiting_hop_without_size_correction_eV": [0.0, 0.0, 0.01, 0.01, 0.01, 0.01, 0.0], "limiting_hop_bows_by_Å": 0.0}}, "structure": {"cell": {"a": 6.432, "b": 4.106, "c": 7.758, "beta": 104.89}, "sites": [["Ca", "2e", 0.1727, 0.25, 0.4219], ["Bi", "2e", 0.1769, 0.25, 0.9076], ["O", "2e", 0.9725, 0.25, 0.098], ["O", "2e", 0.9906, 0.25, 0.6454], ["Cl", "2e", 0.5593, 0.25, 0.3187]], "relaxed_in": "r²SCAN", "starting_structure": "a calculated one from the Materials Project"}, "ground_state": {"method": "r²SCAN", "program": "dft", "energy_above_hull_meV_per_atom": 0, "magnetic_order": "none"}, "notes_on_the_results": {"notes": ["The supercell has 60 atoms and repeats every 8.7 Å, with the crystal's lattice held. The interstitial is made by adding Cl⁻, against a uniform background charge, so no polaron goes with it. The lattice is r²SCAN's, and HSE06's own could give another barrier. The potential has no notion of charge, so its own energies may be those of another charge.", "As the potential relaxes it, without DFT, the interstitial can rest in several forms. Form A is a pair of Cl atoms 3.12 Å apart, in place of one on a site of Cl. Form B, which is as low, is spread out, with 3 Cl atoms off their sites in place of 2, whose sites span 4.11 Å.", "For comparison, r²SCAN by the DFT code puts the limiting saddle 0.01 eV above the same form of the interstitial, with the same correction for the cell's size, where HSE06 has 0.02. r²SCAN's forces were already small for the interstitial and the saddle, which it left as the potential had relaxed them.", "On the interstitial as the potential had relaxed it, HSE06 found forces of 0.20 eV/Å (rms), and took 1 step, which moved atoms by up to 0.04 Å. On the saddle as the potential had relaxed it, HSE06 found forces of 0.20 eV/Å (rms), and took 1 step, which moved atoms by up to 0.06 Å.", "Of 40 candidate hops, the potential has a finished band for 24. The search dropped 2 of the 40 beforehand, for lying over about 5 eV halfway or for sliding to another resting place. With no correction for the cell's size, it has the limiting hop's top at 0.01 eV. The lowest hops that this calculation left to the potential are one from form A to form A, in which 3 atoms move together, by 3.49, 2.12 and 2.12 Å, with its top at 0.65 eV; one from form B to form B, in which 5 atoms move, but not in step, by 3.69, 2.35, 0.88, 0.83 and 0.83 Å, at 0.65 eV; one from form A to form A, in which 4 atoms move, but not in step, by 3.33, 2.54, 2.12 and 1.38 Å, at 0.65 eV. Those with no finished band include one from form B to form A, in which 5 atoms move, by 5.93, 3.47, 1.38, 0.88 and 0.83 Å, whose roughly relaxed middle lies at 3.19 eV.", "In the supercell the potential has 0.01 eV for the saddle that limits its own easiest path, and on the same structures, with no atom moved, a second potential, PET-OMat, has −0.02 eV.", "The remaining notes are on the crystal's structure and ground state.", "Without spin–orbit coupling, a wide gap in r²SCAN of an oxide of Bi is typically within about 10% of the measured edge of absorption."]}, "run_times": {"this_property": ["HSE06 single point, 11 runs: from 10 s (10 atoms, 18 k-points) to 86 s (61 atoms, 1 k-point, charged cell) on 16 vCPUs (Intel Xeon), summing to 11 min.", "r²SCAN single point, 5 runs: from 14 s (10 atoms, 18 k-points) to 45 s (61 atoms, 1 k-point, charged cell) on 4 vCPUs (Intel Xeon), summing to 3.1 min.", "The learned potential PET-MAD, relaxations and nudged elastic bands for an interstitial's hops, then single points of the smaller cell in PET-OMat (61 atoms, at least 24 paths, minima and saddles relaxed again with 241 atoms): 62 min on 16 vCPUs (AMD EPYC).", "The learned potential PET-MAD, finite-difference Hessian to precondition DFT's steps, 4 runs (61 atoms): 36 s each on 4 vCPUs (AMD EPYC), summing to 2.4 min.", "Together these used 20 vCPU-hours."]}}